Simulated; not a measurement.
{"material": "amorphous Si₀.₉Hf₀.₁O₂ on Ge", "family": "amorphous insulators on silicon, germanium and other cubic channels", "design": {"channel": "Ge", "host": "Si", "guest": "Hf", "share": 0.1, "nitrogen": 0}, "what": "one periodic stack of amorphous Si₀.₉Hf₀.₁O₂ and Ge(001), with two interfaces", "formula": "Hf5Ge88O110Si42", "method": "A stack is periodic, with two abrupt interfaces on Ge(001), and has no native oxide, interlayer, hydrogen or fixed charge. The insulator has just enough extra anions to take the electrons of the faces' cut bonds. The insulator was melted and quenched between the faces by the learned potential PET-MAD, with every mass set to 25 u, under restraints that keep the channel whole, its back bonds free of anions, the anions apart and the film unpolarised. Then r²SCAN relaxed it for up to about eight steps at one k-point, with the channel's inner planes held, and lined up the two sides by the potentials at their atoms. The insulator's edges are medians over 6 cells of the glass alone, which PET-MAD quenched and r²SCAN relaxed. They are from PBE0 with 1/ε∞ of exact exchange, in one snapshot of PET-MAD's zero-point and 300 K vibrations. The channel's edges are HSE06's at r²SCAN's lattice, with the valence edge raised as spin–orbit coupling raises r²SCAN's. The code is our DFT code, but for the channel's lattice and spin–orbit shift and the glass's ε∞, which are VASP's.", "check_against_measurements": {"summary": "This method failed its check, against internal photoemission from one group on 12 channels and photoemission from seven groups on silicon. Between channels, a change in the insulator's conduction edge over the channel's valence edge was 0.68 eV off (root mean square), where 0.5 was allowed and predicting no change gives 0.70. A change of insulator was 0.69 eV off for electrons, against 0.64, and 0.87 for holes, against 0.92. Without silica, both were about twice as far off as predicting no change. Against internal photoemission, the conduction edges of insulators other than silica lay 0.5 eV too low on silicon, on average, and 0.5 eV too high on germanium. Barriers for holes were 0.7 eV too high on average, and Al₂O₃'s and HfO₂'s on silicon 0.9 to 2.3 eV too high. Nine of the alloy channels weren't compared, SiGe among them. The channel's gap, which the barrier for electrons subtracts, is unchecked, as are the density, the permittivity and the bonds.", "properties": {}}, "caveats": ["The potential feels no long-range field, and it sets where the ions near the interface end up, and so the interface's dipole. Melting eight pairs again in r²SCAN moved their mean barriers by up to 0.7 eV, and the standard errors leave that out.", "A stack has a gap if r²SCAN gives it over 0.3 eV at its one k-point. The others are averaged in, and the mean is unsound if they are the majority.", "By our own rule, a cell is partly crystallised if its cations' strongest Bragg peak is over half a perfect crystal's. Glassy ones have 0.15 to 0.4 of it, and some lie between.", "The hybrid's gaps of these glasses can miss those of real films by about 2 eV either way. Silica's is 9.9 eV against a measured 8.9 (Afanas'ev and Stesmans, 2000)."], "this_stack": {"electron_barrier_ev": 4.568, "hole_barrier_ev": 3.945, "r2scan_gap_at_one_k_point_ev": 0.469}, "mean_of_all_stacks": {"electron_barrier_ev": 4.403, "hole_barrier_ev": 4.111, "percent_with_a_gap": 80.0}, "partly_crystallised": false, "strongest_bragg_peak_of_the_cations": 0.17, "mean_atom_of_the_channel_faces": {"bonds_to_insulator_anions": 2.0, "bonds_to_insulator_cations": 0.062, "bonds_along_the_face": 0.0, "share_with_under_four_bonds": 0.125}, "largest_force_left_ev_angstrom": 0.13, "quench_ps": 13.8, "structure_from_learned_potential": {"lattice_angstrom": [[11.361, 0.0, 0.0], [0.0, 11.361, 0.0], [0.0, 0.0, 34.815]], "sites_fractional": [["Ge", 0.0286, 0.0103, 0.4152], ["Ge", 0.2086, 0.241, 0.4069], ["Ge", 0.964, 0.4594, 0.4287], ["Ge", 0.3036, 0.7541, 0.4207], ["Ge", 0.5396, 0.0695, 0.4153], ["Ge", 0.7626, 0.252, 0.4001], ["Ge", 0.5234, 0.5139, 0.3972], ["Ge", 0.7288, 0.7273, 0.405], ["Ge", 0.0951, 0.3831, 0.3684], ["Ge", 0.3729, 0.1358, 0.3714], ["Ge", 0.1433, 0.8669, 0.3736], ["Ge", 0.364, 0.6234, 0.3651], ["Ge", 0.6332, 0.3686, 0.3604], ["Ge", 0.8889, 0.1125, 0.3676], ["Ge", 0.6191, 0.8926, 0.3736], ["Ge", 0.8944, 0.6119, 0.3725], ["Ge", 0.9978, 0.2463, 0.3255], ["Ge", 0.2532, 0.0, 0.3294], ["Ge", 0.0055, 0.7526, 0.3303], ["Ge", 0.2387, 0.4934, 0.3276], ["Ge", 0.4953, 0.2474, 0.3258], ["Ge", 0.7498, 0.9982, 0.3283], ["Ge", 0.4983, 0.7561, 0.3287], ["Ge", 0.7586, 0.5075, 0.3263], ["Ge", 0.125, 0.125, 0.2855], ["Ge", 0.375, 0.375, 0.2855], ["Ge", 0.125, 0.625, 0.2855], ["Ge", 0.375, 0.875, 0.2855], ["Ge", 0.625, 0.125, 0.2855], ["Ge", 0.875, 0.375, 0.2855], ["Ge", 0.625, 0.625, 0.2855], ["Ge", 0.875, 0.875, 0.2855], ["Ge", 0.0, 0.0, 0.2447], ["Ge", 0.25, 0.25, 0.2447], ["Ge", 0.0, 0.5, 0.2447], ["Ge", 0.25, 0.75, 0.2447], ["Ge", 0.5, 0.0, 0.2447], ["Ge", 0.75, 0.25, 0.2447], ["Ge", 0.5, 0.5, 0.2447], ["Ge", 0.75, 0.75, 0.2447], ["Ge", 0.125, 0.375, 0.2039], ["Ge", 0.375, 0.125, 0.2039], ["Ge", 0.125, 0.875, 0.2039], ["Ge", 0.375, 0.625, 0.2039], ["Ge", 0.625, 0.375, 0.2039], ["Ge", 0.875, 0.125, 0.2039], ["Ge", 0.625, 0.875, 0.2039], ["Ge", 0.875, 0.625, 0.2039], ["Ge", 0.0, 0.25, 0.1632], ["Ge", 0.25, 0.0, 0.1632], ["Ge", 0.0, 0.75, 0.1632], ["Ge", 0.25, 0.5, 0.1632], ["Ge", 0.5, 0.25, 0.1632], ["Ge", 0.75, 0.0, 0.1632], ["Ge", 0.5, 0.75, 0.1632], ["Ge", 0.75, 0.5, 0.1632], ["Ge", 0.125, 0.125, 0.1224], ["Ge", 0.375, 0.375, 0.1224], ["Ge", 0.125, 0.625, 0.1224], ["Ge", 0.375, 0.875, 0.1224], ["Ge", 0.625, 0.125, 0.1224], ["Ge", 0.875, 0.375, 0.1224], ["Ge", 0.625, 0.625, 0.1224], ["Ge", 0.875, 0.875, 0.1224], ["Ge", 0.0053, 0.9986, 0.0821], ["Ge", 0.2505, 0.2565, 0.0834], ["Ge", 0.0023, 0.5006, 0.079], ["Ge", 0.2532, 0.7499, 0.0806], ["Ge", 0.4975, 0.9976, 0.0851], ["Ge", 0.7535, 0.2536, 0.0815], ["Ge", 0.499, 0.497, 0.0803], ["Ge", 0.7515, 0.7558, 0.0798], ["Ge", 0.1592, 0.401, 0.0411], ["Ge", 0.3783, 0.1257, 0.0468], ["Ge", 0.1278, 0.8758, 0.039], ["Ge", 0.3745, 0.6243, 0.0392], ["Ge", 0.6293, 0.3725, 0.0386], ["Ge", 0.904, 0.1481, 0.0449], ["Ge", 0.6213, 0.8916, 0.041], ["Ge", 0.8759, 0.6297, 0.0371], ["Ge", 0.0512, 0.2536, 0.007], ["Ge", 0.2403, 0.0302, 0.0034], ["Ge", 0.9717, 0.7902, 0.9978], ["Ge", 0.2227, 0.5568, 0.9925], ["Ge", 0.5536, 0.1816, 0.01], ["Ge", 0.8158, 0.0339, 0.995], ["Ge", 0.5165, 0.7438, 0.0029], ["Ge", 0.7202, 0.5302, 0.9984], ["O", 0.4907, 0.0237, 0.7689], ["Si", 0.9143, 0.6262, 0.742], ["Si", 0.4473, 0.133, 0.5014], ["O", 0.7973, 0.4168, 0.5864], ["O", 0.543, 0.1616, 0.8422], ["O", 0.1802, 0.5673, 0.775], ["O", 0.8531, 0.2899, 0.6439], ["Si", 0.3145, 0.5165, 0.7713], ["O", 0.5278, 0.2398, 0.5186], ["Si", 0.1215, 0.8, 0.6148], ["O", 0.2402, 0.2455, 0.7819], ["O", 0.4208, 0.4588, 0.8892], ["O", 0.3152, 0.1864, 0.4968], ["Hf", 0.456, 0.5572, 0.8394], ["Si", 0.3203, 0.417, 0.918], ["O", 0.0471, 0.1972, 0.6608], ["Hf", 0.0851, 0.1884, 0.5443], ["O", 0.5362, 0.7042, 0.8561], ["O", 0.6897, 0.0208, 0.6461], ["Si", 0.721, 0.0423, 0.6909], ["O", 0.528, 0.531, 0.448], ["O", 0.622, 0.1221, 0.7119], ["Si", 0.7653, 0.795, 0.7027], ["Hf", 0.4911, 0.3947, 0.5423], ["O", 0.5776, 0.4428, 0.8173], ["Si", 0.6445, 0.0603, 0.849], ["O", 0.6094, 0.0155, 0.5773], ["O", 0.4155, 0.6053, 0.7822], ["Si", 0.4289, 0.7229, 0.5385], ["O", 0.8857, 0.8103, 0.678], ["Si", 0.5349, 0.1441, 0.7479], ["O", 0.7612, 0.0679, 0.8218], ["O", 0.191, 0.4313, 0.8965], ["O", 0.8777, 0.5187, 0.7147], ["O", 0.0119, 0.8135, 0.9488], ["O", 0.8091, 0.907, 0.5925], ["O", 0.3331, 0.5166, 0.6338], ["Si", 0.4844, 0.8346, 0.852], ["O", 0.6957, 0.3869, 0.6931], ["O", 0.4711, 0.3583, 0.669], ["O", 0.6569, 0.5778, 0.6205], ["Si", 0.8993, 0.0188, 0.8272], ["O", 0.3037, 0.259, 0.8536], ["Si", 0.9173, 0.2186, 0.6779], ["O", 0.5446, 0.5666, 0.6867], ["O", 0.2572, 0.3055, 0.6425], ["O", 0.0264, 0.6936, 0.7238], ["O", 0.8921, 0.8431, 0.5268], ["O", 0.2718, 0.8852, 0.4515], ["O", 0.213, 0.1374, 0.5778], ["O", 0.0083, 0.087, 0.8057], ["O", 0.2423, 0.8217, 0.9455], ["Si", 0.3677, 0.8827, 0.9354], ["Si", 0.2954, 0.2759, 0.7399], ["Si", 0.8732, 0.7938, 0.5709], ["O", 0.1022, 0.8387, 0.5036], ["O", 0.4132, 0.1078, 0.896], ["O", 0.6598, 0.1657, 0.4267], ["O", 0.4332, 0.0242, 0.5306], ["Si", 0.1866, 0.7339, 0.8435], ["O", 0.6294, 0.6239, 0.3827], ["O", 0.9268, 0.8903, 0.8102], ["Si", 0.5448, 0.6698, 0.4606], ["O", 0.3213, 0.4916, 0.9581], ["Si", 0.5598, 0.4303, 0.6973], ["O", 0.7997, 0.7146, 0.7404], ["O", 0.5143, 0.1771, 0.9613], ["O", 0.5345, 0.4224, 0.7428], ["Si", 0.8468, 0.2849, 0.5977], ["O", 0.9643, 0.4862, 0.8938], ["O", 0.9131, 0.0318, 0.875], ["O", 0.6276, 0.5033, 0.5493], ["O", 0.0914, 0.6032, 0.846], ["O", 0.4006, 0.6145, 0.5682], ["Si", 0.482, 0.9638, 0.5688], ["O", 0.117, 0.1331, 0.431], ["O", 0.4957, 0.8234, 0.5626], ["Si", 0.2648, 0.32, 0.4897], ["O", 0.8451, 0.3503, 0.4296], ["Si", 0.234, 0.3272, 0.8192], ["O", 0.7589, 0.4638, 0.9551], ["O", 0.1509, 0.7959, 0.8052], ["O", 0.1225, 0.632, 0.9215], ["O", 0.3236, 0.4372, 0.8123], ["O", 0.7542, 0.4017, 0.7663], ["O", 0.8022, 0.6651, 0.5709], ["O", 0.2407, 0.0781, 0.6509], ["Si", 0.253, 0.0336, 0.6069], ["O", 0.4057, 0.8508, 0.8133], ["O", 0.9713, 0.2695, 0.576], ["O", 0.0107, 0.0474, 0.5229], ["O", 0.1056, 0.8063, 0.661], ["O", 0.5125, 0.6731, 0.5054], ["O", 0.601, 0.2345, 0.7767], ["O", 0.6807, 0.7135, 0.4539], ["O", 0.4171, 0.2092, 0.7329], ["Si", 0.8246, 0.1025, 0.9029], ["Si", 0.9869, 0.9221, 0.5023], ["O", 0.3496, 0.4156, 0.5101], ["Si", 0.188, 0.2021, 0.6653], ["O", 0.8524, 0.0974, 0.6895], ["O", 0.846, 0.0707, 0.9481], ["O", 0.3027, 0.6637, 0.8539], ["Si", 0.3941, 0.1585, 0.9374], ["O", 0.321, 0.279, 0.9359], ["O", 0.2617, 0.3379, 0.4432], ["O", 0.588, 0.9307, 0.8482], ["O", 0.985, 0.3212, 0.9675], ["O", 0.4654, 0.8344, 0.9646], ["Si", 0.7292, 0.0253, 0.6013], ["O", 0.1028, 0.3935, 0.8201], ["O", 0.3084, 0.7774, 0.5222], ["O", 0.8416, 0.8816, 0.0011], ["O", 0.2538, 0.9708, 0.7662], ["O", 0.3061, 0.4196, 0.737], ["Si", 0.7253, 0.5427, 0.5808], ["O", 0.4872, 0.0674, 0.4623], ["O", 0.9541, 0.5689, 0.7842], ["O", 0.1621, 0.9269, 0.599], ["O", 0.7805, 0.1564, 0.5898], ["O", 0.4624, 0.7073, 0.6347], ["O", 0.7225, 0.9233, 0.7165], ["Si", 0.5842, 0.6523, 0.6524], ["O", 0.4357, 0.3513, 0.5935], ["Si", 0.8062, 0.3988, 0.7227], ["O", 0.1331, 0.8146, 0.8791], ["O", 0.3413, 0.0572, 0.8267], ["O", 0.8403, 0.2434, 0.8984], ["O", 0.9045, 0.2977, 0.7164], ["O", 0.3879, 0.9905, 0.6024], ["Si", 0.0953, 0.533, 0.8894], ["O", 0.6218, 0.6437, 0.984], ["Si", 0.3758, 0.3804, 0.6346], ["O", 0.1355, 0.3138, 0.509], ["Si", 0.0169, 0.8122, 0.6968], ["Hf", 0.8826, 0.3787, 0.9278], ["O", 0.6886, 0.0749, 0.8935], ["O", 0.4072, 0.872, 0.8919], ["O", 0.9556, 0.9501, 0.4567], ["Si", 0.1247, 0.7745, 0.9232], ["O", 0.9998, 0.767, 0.5924], ["O", 0.2235, 0.6768, 0.4583], ["Si", 0.6169, 0.3774, 0.7785], ["Si", 0.2239, 0.7967, 0.4855], ["Hf", 0.0802, 0.9407, 0.7799], ["O", 0.4593, 0.7548, 0.4352], ["O", 0.1364, 0.1343, 0.9871], ["Si", 0.3547, 0.64, 0.6125], ["O", 0.2321, 0.7105, 0.6089], ["O", 0.6563, 0.0363, 0.0103], ["O", 0.332, 0.0262, 0.9548], ["O", 0.036, 0.9203, 0.7257], ["Si", 0.4034, 0.1531, 0.8522], ["Si", 0.3721, 0.9719, 0.7903], ["O", 0.2019, 0.2251, 0.7105], ["O", 0.6663, 0.7485, 0.6731], ["Si", 0.0762, 0.5275, 0.8031]]}, "structure_after_r2scan": {"lattice_angstrom": [[11.361, 0.0, 0.0], [0.0, 11.361, 0.0], [0.0, 0.0, 34.815]], "sites_fractional": [["Ge", 0.02, 0.0032, 0.4131], ["Ge", 0.203, 0.2351, 0.4045], ["Ge", 0.9598, 0.4536, 0.4281], ["Ge", 0.304, 0.7454, 0.4179], ["Ge", 0.5423, 0.0541, 0.415], ["Ge", 0.7575, 0.2481, 0.399], ["Ge", 0.524, 0.5135, 0.397], ["Ge", 0.7256, 0.7241, 0.4046], ["Ge", 0.0925, 0.3827, 0.3679], ["Ge", 0.3724, 0.1293, 0.3727], ["Ge", 0.1367, 0.8642, 0.371], ["Ge", 0.3654, 0.6201, 0.3626], ["Ge", 0.6301, 0.3674, 0.3593], ["Ge", 0.8849, 0.1105, 0.3658], ["Ge", 0.6213, 0.8883, 0.3717], ["Ge", 0.892, 0.6098, 0.3726], ["Ge", 0.9978, 0.2457, 0.3252], ["Ge", 0.2518, 0.9986, 0.3293], ["Ge", 0.001, 0.748, 0.3293], ["Ge", 0.2363, 0.4903, 0.3268], ["Ge", 0.492, 0.2437, 0.3261], ["Ge", 0.7483, 0.9965, 0.3268], ["Ge", 0.4997, 0.7546, 0.3279], ["Ge", 0.7576, 0.5073, 0.3265], ["Ge", 0.125, 0.125, 0.2855], ["Ge", 0.375, 0.375, 0.2855], ["Ge", 0.125, 0.625, 0.2855], ["Ge", 0.375, 0.875, 0.2855], ["Ge", 0.625, 0.125, 0.2855], ["Ge", 0.875, 0.375, 0.2855], ["Ge", 0.625, 0.625, 0.2855], ["Ge", 0.875, 0.875, 0.2855], ["Ge", 0.0, 0.0, 0.2447], ["Ge", 0.25, 0.25, 0.2447], ["Ge", 0.0, 0.5, 0.2447], ["Ge", 0.25, 0.75, 0.2447], ["Ge", 0.5, 0.0, 0.2447], ["Ge", 0.75, 0.25, 0.2447], ["Ge", 0.5, 0.5, 0.2447], ["Ge", 0.75, 0.75, 0.2447], ["Ge", 0.125, 0.375, 0.2039], ["Ge", 0.375, 0.125, 0.2039], ["Ge", 0.125, 0.875, 0.2039], ["Ge", 0.375, 0.625, 0.2039], ["Ge", 0.625, 0.375, 0.2039], ["Ge", 0.875, 0.125, 0.2039], ["Ge", 0.625, 0.875, 0.2039], ["Ge", 0.875, 0.625, 0.2039], ["Ge", 0.0, 0.25, 0.1632], ["Ge", 0.25, 0.0, 0.1632], ["Ge", 0.0, 0.75, 0.1632], ["Ge", 0.25, 0.5, 0.1632], ["Ge", 0.5, 0.25, 0.1632], ["Ge", 0.75, 0.0, 0.1632], ["Ge", 0.5, 0.75, 0.1632], ["Ge", 0.75, 0.5, 0.1632], ["Ge", 0.125, 0.125, 0.1224], ["Ge", 0.375, 0.375, 0.1224], ["Ge", 0.125, 0.625, 0.1224], ["Ge", 0.375, 0.875, 0.1224], ["Ge", 0.625, 0.125, 0.1224], ["Ge", 0.875, 0.375, 0.1224], ["Ge", 0.625, 0.625, 0.1224], ["Ge", 0.875, 0.875, 0.1224], ["Ge", 0.0058, 0.9971, 0.0818], ["Ge", 0.2492, 0.2565, 0.0824], ["Ge", 0.0022, 0.4982, 0.0789], ["Ge", 0.254, 0.7468, 0.0803], ["Ge", 0.4956, 0.998, 0.0848], ["Ge", 0.7537, 0.2515, 0.0814], ["Ge", 0.4986, 0.4946, 0.0799], ["Ge", 0.7511, 0.7546, 0.0798], ["Ge", 0.1527, 0.396, 0.0389], ["Ge", 0.373, 0.1215, 0.0453], ["Ge", 0.1237, 0.8688, 0.0382], ["Ge", 0.3692, 0.6158, 0.0385], ["Ge", 0.6262, 0.3649, 0.0379], ["Ge", 0.8981, 0.1408, 0.0435], ["Ge", 0.6134, 0.8835, 0.0412], ["Ge", 0.8704, 0.623, 0.0368], ["Ge", 0.0442, 0.246, 0.0054], ["Ge", 0.2319, 0.0244, 0.0028], ["Ge", 0.962, 0.7851, 0.9985], ["Ge", 0.2157, 0.5536, 0.9906], ["Ge", 0.5443, 0.1746, 0.0073], ["Ge", 0.8046, 0.0272, 0.9938], ["Ge", 0.5097, 0.737, 0.0023], ["Ge", 0.7124, 0.5252, 0.9982], ["O", 0.4593, 0.0025, 0.7649], ["Si", 0.8904, 0.6031, 0.7393], ["Si", 0.4536, 0.1091, 0.497], ["O", 0.7751, 0.3992, 0.5822], ["O", 0.521, 0.1463, 0.8395], ["O", 0.1561, 0.5485, 0.7727], ["O", 0.8444, 0.2806, 0.6396], ["Si", 0.2905, 0.4985, 0.769], ["O", 0.5304, 0.2148, 0.5166], ["Si", 0.1065, 0.7756, 0.6127], ["O", 0.2189, 0.2275, 0.7799], ["O", 0.4059, 0.4425, 0.8862], ["O", 0.3389, 0.1707, 0.4779], ["Hf", 0.4355, 0.5398, 0.836], ["Si", 0.3074, 0.4044, 0.9164], ["O", 0.0259, 0.1677, 0.6569], ["Hf", 0.0707, 0.1627, 0.5441], ["O", 0.5151, 0.6873, 0.8522], ["O", 0.6581, 0.9965, 0.6408], ["Si", 0.6913, 0.0214, 0.6855], ["O", 0.5254, 0.531, 0.4475], ["O", 0.5902, 0.0971, 0.7069], ["Si", 0.7436, 0.7737, 0.6985], ["Hf", 0.487, 0.3667, 0.5406], ["O", 0.5538, 0.421, 0.8134], ["Si", 0.6217, 0.0437, 0.846], ["O", 0.5955, 0.9992, 0.5696], ["O", 0.3926, 0.5869, 0.7791], ["Si", 0.4088, 0.711, 0.537], ["O", 0.8641, 0.7869, 0.6738], ["Si", 0.5044, 0.1211, 0.7434], ["O", 0.7376, 0.0531, 0.8188], ["O", 0.1777, 0.4153, 0.8946], ["O", 0.8528, 0.4931, 0.7132], ["O", 0.9996, 0.798, 0.949], ["O", 0.7923, 0.8915, 0.5883], ["O", 0.3174, 0.4857, 0.6283], ["Si", 0.4621, 0.8178, 0.8492], ["O", 0.6772, 0.3557, 0.6902], ["O", 0.4545, 0.3311, 0.6654], ["O", 0.6344, 0.5622, 0.6147], ["Si", 0.876, 0.0056, 0.8248], ["O", 0.2821, 0.2416, 0.8515], ["Si", 0.8964, 0.1984, 0.6734], ["O", 0.5311, 0.5388, 0.6818], ["O", 0.2406, 0.2758, 0.6395], ["O", 0.0022, 0.6672, 0.7196], ["O", 0.8764, 0.8262, 0.5228], ["O", 0.2628, 0.8697, 0.4493], ["O", 0.1902, 0.113, 0.5797], ["O", 0.9824, 0.0704, 0.8011], ["O", 0.229, 0.8038, 0.9435], ["Si", 0.3539, 0.8668, 0.934], ["Si", 0.2693, 0.2583, 0.7374], ["Si", 0.8575, 0.7783, 0.5673], ["O", 0.0794, 0.8058, 0.4938], ["O", 0.3946, 0.0936, 0.8943], ["O", 0.6516, 0.1633, 0.4243], ["O", 0.4072, 0.0161, 0.5287], ["Si", 0.1643, 0.7149, 0.8418], ["O", 0.6292, 0.6207, 0.3816], ["O", 0.9017, 0.8737, 0.8102], ["Si", 0.5407, 0.6703, 0.4601], ["O", 0.3078, 0.485, 0.955], ["Si", 0.5424, 0.4035, 0.6937], ["O", 0.7774, 0.6935, 0.7363], ["O", 0.5052, 0.161, 0.9585], ["O", 0.5144, 0.4009, 0.739], ["Si", 0.8289, 0.2693, 0.594], ["O", 0.9501, 0.4607, 0.891], ["O", 0.8916, 0.0272, 0.872], ["O", 0.6128, 0.4889, 0.5435], ["O", 0.0708, 0.5841, 0.8444], ["O", 0.3834, 0.5976, 0.5647], ["Si", 0.4622, 0.9556, 0.5666], ["O", 0.109, 0.1263, 0.4265], ["O", 0.4631, 0.8142, 0.5629], ["Si", 0.269, 0.2944, 0.4851], ["O", 0.8407, 0.346, 0.4276], ["Si", 0.2118, 0.309, 0.8173], ["O", 0.7518, 0.4595, 0.955], ["O", 0.1237, 0.7752, 0.8037], ["O", 0.1015, 0.6136, 0.9201], ["O", 0.3005, 0.4194, 0.8099], ["O", 0.7318, 0.3701, 0.7639], ["O", 0.7875, 0.6489, 0.567], ["O", 0.2209, 0.0515, 0.6523], ["Si", 0.2406, 0.0119, 0.6082], ["O", 0.3781, 0.8321, 0.8115], ["O", 0.9488, 0.253, 0.5696], ["O", 0.0111, 0.0188, 0.5206], ["O", 0.0847, 0.7854, 0.6584], ["O", 0.5023, 0.6802, 0.504], ["O", 0.5707, 0.2103, 0.7724], ["O", 0.6773, 0.7117, 0.4533], ["O", 0.3877, 0.188, 0.728], ["Si", 0.7995, 0.087, 0.9014], ["Si", 0.974, 0.9002, 0.4982], ["O", 0.3508, 0.3888, 0.5072], ["Si", 0.1662, 0.1781, 0.6638], ["O", 0.82, 0.0818, 0.6816], ["O", 0.8256, 0.0458, 0.9453], ["O", 0.2811, 0.6443, 0.8511], ["Si", 0.3818, 0.1445, 0.9358], ["O", 0.3124, 0.2676, 0.9351], ["O", 0.24, 0.3366, 0.4413], ["O", 0.5636, 0.9152, 0.8434], ["O", 0.9725, 0.3058, 0.9652], ["O", 0.4531, 0.8207, 0.963], ["Si", 0.7088, 0.0074, 0.5973], ["O", 0.0807, 0.3751, 0.8179], ["O", 0.2857, 0.7568, 0.5196], ["O", 0.8318, 0.8757, 0.0015], ["O", 0.2242, 0.9537, 0.7654], ["O", 0.2835, 0.4015, 0.7347], ["Si", 0.7077, 0.5277, 0.5762], ["O", 0.5138, 0.0275, 0.4637], ["O", 0.9309, 0.5501, 0.782], ["O", 0.1663, 0.8956, 0.5976], ["O", 0.7622, 0.1395, 0.5884], ["O", 0.4382, 0.6819, 0.6325], ["O", 0.7013, 0.9033, 0.7112], ["Si", 0.5633, 0.6301, 0.6485], ["O", 0.4229, 0.3201, 0.5902], ["Si", 0.7857, 0.3706, 0.7207], ["O", 0.1149, 0.7955, 0.878], ["O", 0.32, 0.0394, 0.8253], ["O", 0.8071, 0.2292, 0.9007], ["O", 0.8861, 0.2721, 0.713], ["O", 0.3803, 0.9918, 0.6025], ["Si", 0.0789, 0.5137, 0.8879], ["O", 0.614, 0.6371, 0.9828], ["Si", 0.3596, 0.3501, 0.631], ["O", 0.1491, 0.2679, 0.5083], ["Si", 0.9938, 0.788, 0.6938], ["Hf", 0.8652, 0.364, 0.9272], ["O", 0.6656, 0.0539, 0.8906], ["O", 0.3914, 0.8554, 0.8903], ["O", 0.9415, 0.9424, 0.4534], ["Si", 0.1092, 0.7564, 0.9223], ["O", 0.9853, 0.7551, 0.5882], ["O", 0.2233, 0.6583, 0.4527], ["Si", 0.5924, 0.3525, 0.7752], ["Si", 0.2102, 0.7748, 0.4811], ["Hf", 0.052, 0.9194, 0.7778], ["O", 0.4594, 0.7505, 0.4317], ["O", 0.1295, 0.1269, 0.985], ["Si", 0.3341, 0.6129, 0.6093], ["O", 0.2064, 0.6744, 0.607], ["O", 0.6461, 0.0332, 0.0092], ["O", 0.3202, 0.0119, 0.9538], ["O", 0.0091, 0.895, 0.7234], ["Si", 0.3821, 0.1365, 0.8503], ["Si", 0.3443, 0.9533, 0.7886], ["O", 0.1718, 0.2129, 0.7082], ["O", 0.6447, 0.7271, 0.6689], ["Si", 0.0531, 0.5095, 0.8014]]}, "definitions": "The barrier for holes is the channel's valence edge less the insulator's, and that for electrons is the insulator's conduction edge less the channel's. By our own rule, the glass's valence edge passes over one filled level for every 20 anions, which in oxides usually puts it 0.2 to 0.7 eV under the highest, and with nitrogen can put it further. Its conduction edge passes over up to as many empty levels that are spread over fewer than ten atoms.", "run_times": ["r²SCAN and HSE06 on the channel's crystal in our DFT code (8 atoms): 44 s on 16 vCPUs (Intel Xeon).", "melt, quench and vibrations of the glass with PET-MAD, 6 runs (114 atoms): 2,569 to 2,647 s each on 4 vCPUs (AMD EPYC).", "r²SCAN relaxation of the glass in our DFT code, 6 runs (114 atoms): 123 to 323 s each on 16 vCPUs (AMD EPYC, Intel Xeon).", "levels of the glass in our DFT code, once with HSE06 and twice with dielectric-dependent PBE0, 6 runs (114 atoms): 223 to 369 s each on 16 vCPUs (AMD EPYC, Intel Xeon).", "melt and quench of the insulator on the channel with PET-MAD, 10 runs (245 atoms): 665 to 1,480 s each on 16 vCPUs (AMD EPYC, Intel Xeon).", "r²SCAN relaxation of the stack in our DFT code, 10 runs (245 atoms): 317 to 953 s each on 16 vCPUs (AMD EPYC, Intel Xeon)."]}